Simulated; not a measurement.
{"formula": "ZrCuGe", "space_group": "Pnma", "property": "relaxed structure and formation energy", "method": {"name": "r²SCAN", "program": "dft", "known_error": "On alloys and other crystals with few anions or none in our tests, it missed measured formation enthalpies by 0.05 eV per atom and volumes by 1.5% on average. Its competing phases and elements may have used one too. Put on one zero, their energies agreed within 0.13 meV per atom in nine of ten, but about one magnetic run in fifty ended in another state."}, "notes": ["A learned potential took the relaxation's first steps, and DFT finished it. No distortion of lower symmetry was looked for, except any that an order of spins or orbitals brings, so the crystal may be unstable against one.", "The hull is built from a list of measured and predicted phases of these elements, in the same method. Most of those were relaxed by a learned potential and then loosely by DFT, which in a few left the potential's cell as it was.", "In our tests the cohesive energies of 22 transition metals missed by 0.4 eV per atom on average, and a compound carries its elements' errors in proportion.", "The states at the Fermi level are averaged over about 0.1 eV.", "The formation energy is relative to ω-Zr (lower in r²SCAN than its usual form), fcc Cu and diamond Ge."], "structure": {"cell": {"a": 6.56, "b": 4, "c": 7.367}, "sites": [["Zr", "4c", 0.0086, 0.25, 0.1973], ["Cu", "4c", 0.1734, 0.25, 0.5783], ["Ge", "4c", 0.2784, 0.25, 0.9013]], "relaxed_in": "r²SCAN", "before_relaxation": {"source": "a calculated one from the Materials Project", "space_group": "Pnma", "cell": {"a": 6.559, "b": 3.993, "c": 7.375}, "sites": [["Zr", "4c", 0.0088, 0.25, 0.1962], ["Cu", "4c", 0.1736, 0.25, 0.5786], ["Ge", "4c", 0.2788, 0.25, 0.9009]]}}, "values": {"formation_energy_eV_per_atom": -0.638, "energy_above_hull_meV_per_atom": 5, "cohesive_energy_eV_per_atom": 5.13, "band_gap_eV": 0.0, "states_at_fermi_level_per_eV_per_atom": 0.4, "unenhanced_sommerfeld_coefficient_mJ_per_K2_per_mol_of_atoms": 0.94, "density_g_per_cm3": 7.81, "volume_Å3_per_atom": 16.11, "magnetic_order": "none", "dimensions_of_bonding": 3, "is_polar": false, "nearest_neighbours_Å": {"Cu–Ge": 2.41, "Zr–Ge": 2.81}, "neighbours": {"Zr": "5 Ge (1 at 2.81, 2 at 2.84 and 2 at 2.87 Å), 6 Cu at 2.86 to 3.02 Å and 4 Zr (2 at 3.37 and 2 at 3.53 Å) [1 more Ge at 3.32 Å]", "Cu": "4 Ge (2 at 2.41, 1 at 2.48 and 1 at 2.60 Å) and 6 Zr at 2.86 to 3.02 Å", "Ge": "4 Cu (2 at 2.41, 1 at 2.48 and 1 at 2.60 Å) and 5 Zr (1 at 2.81, 2 at 2.84 and 2 at 2.87 Å)"}, "shortest_distances_of_other_pairs_Å": {"Cu–Cu": 3.24, "Ge–Ge": 3.82}, "lowest_mixture_of_other_formulas": [{"formula": "Zr2CuGe2", "space_group": "C2/m", "share_of_atoms": 0.833, "formation_energy_eV_per_atom": -0.72, "structure_is_from": "Alexandria"}, {"formula": "Cu", "share_of_atoms": 0.167}], "energy_above_that_mixture_meV_per_atom": -38}, "notes_on_the_results": {"notes": ["The crystal lies 5 meV per atom above another structure of this formula, one built by analogy with a form of HfCuGe, in space group I4/mmm. That structure has a formation energy of −0.643 eV per atom and 16.3 Å³ per atom, and is listed with 6 atoms in its primitive cell. On its own mesh of k-points, that structure's gap is zero in r²SCAN.", "The relaxed crystal is itself among the listed phases, one from the Materials Project, and the Materials Project or the COD lists a sample in its space group.", "No lower state came from starting with parallel or opposed spins."]}, "run_times": {"relaxation_and_ground_state": ["The learned potential PET-MAD, first guess at the structure, which DFT may not use (12 atoms): 18 s on 4 vCPUs (AMD EPYC).", "r²SCAN single point, 10 runs (12 atoms): from 9 s (192 k-points, light settings) to 24 s (168 k-points, spin-polarised, light settings) on 4 vCPUs (AMD EPYC), summing to 2.6 min.", "r²SCAN single point, 3 runs (spin-polarised, light settings): from 10 s (12 atoms, 168 k-points) to 26 s (24 atoms, 96 k-points) on 16 vCPUs (AMD EPYC), summing to 58 s.", "r²SCAN relaxation (12 atoms, 224 k-points, 5 steps): 12 s on 16 vCPUs (AMD EPYC).", "r²SCAN single point with band energies (12 atoms, 224 k-points, bands at 226 k-points): 13 s on 16 vCPUs (AMD EPYC).", "Together these used 34 vCPU-minutes."]}}